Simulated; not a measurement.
{"formula": "Cd12Ge17B8O58", "space_group": "P-4", "property": "the gap and the moments in a hybrid functional", "method": {"name": "a hybrid functional, starting from the crystal as relaxed in r²SCAN", "program": "dft", "settings": {"hybrid": "PBE0"}, "run_in": "PBE0", "as_run": ["The DFT code calculated the crystal as relaxed in r²SCAN, with no atom moved, in PBE0, which has 25% exact exchange at every range, with the rest of exchange and correlation from PBE."], "in_general": "Bands and any moments are made self-consistent in the hybrid from the ground state's magnetic order, with atoms held and without spin–orbit coupling. The less a crystal screens, the more exact exchange it needs. In our tests against 125 nonmagnetic solids' measured gaps, HSE06 was mostly nearer where PBE0 gave under 5 eV, which averaged 0.5 too wide. PBE0 was nearer above. Beyond 6.5 eV both fell short. The DFT code gives the levels and the moments, and our own scripts find the band edges among them."}, "notes": ["The DFT code calculated the crystal as relaxed in r²SCAN, with no atom moved, in PBE0, which has 25% exact exchange at every range, with the rest of exchange and correlation from PBE."], "structure": {"cell": {"a": 14.967, "c": 4.707}, "sites": [["Cd", "4h", 0.0108, 0.3244, 0.4862], ["Cd", "4h", 0.1067, 0.8536, 0.4889], ["Cd", "4h", 0.2459, 0.6387, 0.4981], ["Ge", "1a", 0, 0, 0], ["Ge", "4h", 0.1042, 0.514, 0.9999], ["Ge", "4h", 0.1916, 0.2832, 0.0001], ["Ge", "4h", 0.2166, 0.4228, 0.4982], ["Ge", "4h", 0.3553, 0.463, 0.9926], ["B", "4h", 0.0272, 0.185, 0.9605], ["B", "4h", 0.1185, 0.708, 0.9735], ["O", "2g", 0, 0.5, 0.1769], ["O", "4h", 0.0219, 0.0952, 0.7983], ["O", "4h", 0.0343, 0.1784, 0.2562], ["O", "4h", 0.0506, 0.7666, 0.848], ["O", "4h", 0.1019, 0.6183, 0.8302], ["O", "4h", 0.1066, 0.2278, 0.8145], ["O", "4h", 0.1128, 0.433, 0.731], ["O", "4h", 0.1216, 0.7068, 0.273], ["O", "4h", 0.1429, 0.3493, 0.2668], ["O", "4h", 0.1859, 0.52, 0.2682], ["O", "4h", 0.2053, 0.7382, 0.835], ["O", "4h", 0.2568, 0.3291, 0.7271], ["O", "4h", 0.2813, 0.5033, 0.7277], ["O", "4h", 0.3127, 0.3943, 0.2622], ["O", "4h", 0.3993, 0.5585, 0.1639]], "relaxed_in": "r²SCAN", "starting_structure": "a measured one from the Crystallography Open Database"}, "values": {"band_gap_by_PBE0_in_eV": 4.53}, "notes_on_the_results": {"notes": ["Band gap (PBE0): 4.53 eV, indirect, from Z to Γ. The least direct gap is 4.73 eV, at Γ. r²SCAN's own gap is 2.70 eV, from R to Γ, and its least direct gap is 2.89 eV."]}, "run_times": {"this_calculation": ["PBE0 single point with band energies (95 atoms, 4 k-points, bands at 4 k-points): 2.6 min on 32 vCPUs (AMD EPYC)."]}}